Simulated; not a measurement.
{"series": "Adatoms on W(211)", "what_changes": "the adatom", "about": "These values are gathered from the members' own records, and the series may have further members that aren't given here. A pair of members is compared in the methods that have both. The methods disagree on it if two put it in opposite orders, each by more than any stated margin, and it's otherwise too close to tell if one is within that margin. Signs are counted likewise. A percentage is null where the mean size is within the margin. Agreement between methods doesn't show that they're right.", "quantities": [{"quantity": "barrier for hopping, in the easiest direction, in eV", "methods_and_checks": ["Plane-wave PAW in the DFT code. Sites and paths were searched on a learned potential that was corrected to each member's first method, and were converged in every semilocal one, while any hybrid's values are single points. A barrier for hopping is the highest saddle on the lowest route that was found from the adatom's lowest site to a copy of it, less that site's energy. On flat faces, mostly of metals, r²SCAN+rVV10's barriers have a median error of 26% against 87 measurements, which misses our mark of 20%."], "members": [{"member": "H", "note": "Its own record lists a doubt.", "PBEsol": 0.591, "r²SCAN+rVV10": 0.743, "RPBE": 0.671}, {"member": "B", "note": "Its own record lists a doubt.", "PBEsol": 0.983, "r²SCAN+rVV10": 1.003, "RPBE": 0.959}, {"member": "C", "note": "Its own record lists a doubt.", "PBEsol": 0.934, "r²SCAN+rVV10": 0.81, "RPBE": 0.67}, {"member": "N", "note": "Its own record lists a doubt.", "PBEsol": 0.829, "r²SCAN+rVV10": 0.874, "RPBE": 0.85}, {"member": "O", "note": "Its own record lists a doubt.", "PBEsol": 0.976, "r²SCAN+rVV10": 1.024, "RPBE": 0.802}, {"member": "F", "note": "Its own record lists a doubt.", "PBEsol": 0.31, "r²SCAN+rVV10": 0.356, "RPBE": 0.212}, {"member": "Na", "note": "Its own record lists a doubt.", "PBEsol": 0.067, "r²SCAN+rVV10": 0.05, "RPBE": 0.064}, {"member": "Mg", "note": "Its own record lists a doubt.", "PBEsol": 0.249, "r²SCAN+rVV10": 0.243, "RPBE": 0.233}, {"member": "Al", "note": "Its own record lists a doubt.", "PBEsol": 0.458, "r²SCAN+rVV10": 0.49, "RPBE": 0.432}, {"member": "Si", "note": "Its own record lists a doubt.", "PBEsol": 0.6, "r²SCAN+rVV10": 0.649, "RPBE": 0.572}, {"member": "P", "note": "Its own record lists a doubt.", "PBEsol": 0.607, "r²SCAN+rVV10": 0.652, "RPBE": 0.584}, {"member": "S", "note": "Its own record lists a doubt.", "PBEsol": 0.263, "r²SCAN+rVV10": 0.3, "RPBE": 0.427}, {"member": "Cl", "note": "Its own record lists a doubt.", "PBEsol": 0.497, "r²SCAN+rVV10": 0.504, "RPBE": 0.361}, {"member": "Ti", "note": "Its own record lists a doubt.", "PBEsol": 0.545, "r²SCAN+rVV10": 0.559, "RPBE": 0.527}, {"member": "V", "note": "Its own record lists a doubt.", "PBEsol": 0.618, "r²SCAN+rVV10": 0.535, "RPBE": 0.58}, {"member": "Cr", "note": "Its own record lists a doubt.", "PBEsol": 0.481, "r²SCAN+rVV10": 0.328, "RPBE": 0.375}, {"member": "Mn", "note": "Its own record lists a doubt.", "PBEsol": 0.469, "r²SCAN+rVV10": 0.388, "RPBE": 0.393}, {"member": "Fe", "note": "Its own record lists a doubt.", "PBEsol": 0.569, "r²SCAN+rVV10": 0.577, "RPBE": 0.511}, {"member": "Ni", "note": "Its own record lists a doubt.", "PBEsol": 0.501, "r²SCAN+rVV10": 0.522, "RPBE": 0.434}, {"member": "Cu", "note": "Its own record lists a doubt.", "PBEsol": 0.361, "r²SCAN+rVV10": 0.368, "RPBE": 0.296}, {"member": "Zn", "note": "Its own record lists a doubt.", "PBEsol": 0.337, "r²SCAN+rVV10": 0.346, "RPBE": 0.272}, {"member": "Ga", "note": "Its own record lists a doubt.", "PBEsol": 0.377, "r²SCAN+rVV10": 0.399, "RPBE": 0.314}, {"member": "Ge", "note": "Its own record lists a doubt.", "PBEsol": 0.467, "r²SCAN+rVV10": 0.514, "RPBE": 0.426}, {"member": "Y", "note": "Its own record lists a doubt.", "PBEsol": 0.32, "r²SCAN+rVV10": 0.318, "RPBE": 0.304}, {"member": "Zr", "note": "Its own record lists a doubt.", "PBEsol": 0.544, "r²SCAN+rVV10": 0.564, "RPBE": 0.53}, {"member": "Nb", "note": "Its own record lists a doubt.", "PBEsol": 0.659, "r²SCAN+rVV10": 0.669, "RPBE": 0.637}, {"member": "Mo", "note": "Its own record lists a doubt.", "PBEsol": 0.764, "r²SCAN+rVV10": 0.781, "RPBE": 0.736}, {"member": "Ru", "note": "Its own record lists a doubt.", "PBEsol": 0.723, "r²SCAN+rVV10": 0.708, "RPBE": 0.666}, {"member": "Rh", "note": "Its own record lists a doubt.", "PBEsol": 0.525, "r²SCAN+rVV10": 0.54, "RPBE": 0.46}, {"member": "Pd", "note": "Its own record lists a doubt.", "PBEsol": 0.341, "r²SCAN+rVV10": 0.338, "RPBE": 0.276}, {"member": "Ag", "note": "Its own record lists a doubt.", "PBEsol": 0.256, "r²SCAN+rVV10": 0.248, "RPBE": 0.208}, {"member": "In", "note": "Its own record lists a doubt.", "PBEsol": 0.265, "r²SCAN+rVV10": 0.269, "RPBE": 0.196}, {"member": "Sn", "note": "Its own record lists a doubt.", "PBEsol": 0.352, "r²SCAN+rVV10": 0.384, "RPBE": 0.301}, {"member": "Sb", "note": "Its own record lists a doubt.", "PBEsol": 0.408, "r²SCAN+rVV10": 0.447, "RPBE": 0.36}, {"member": "Hf", "note": "Its own record lists a doubt.", "PBEsol": 0.579, "r²SCAN+rVV10": 0.607, "RPBE": 0.565}, {"member": "Ta", "note": "Its own record lists a doubt.", "PBEsol": 0.705, "r²SCAN+rVV10": 0.716, "RPBE": 0.684}, {"member": "W", "note": "Its own record lists a doubt.", "PBEsol": 0.831, "r²SCAN+rVV10": 0.846, "RPBE": 0.807}, {"member": "Re", "note": "Its own record lists a doubt.", "PBEsol": 0.917, "r²SCAN+rVV10": 0.951, "RPBE": 0.882}, {"member": "Os", "note": "Its own record lists a doubt.", "PBEsol": 0.878, "r²SCAN+rVV10": 0.899, "RPBE": 0.825}, {"member": "Ir", "note": "Its own record lists a doubt.", "PBEsol": 0.682, "r²SCAN+rVV10": 0.712, "RPBE": 0.611}, {"member": "Pt", "note": "Its own record lists a doubt.", "PBEsol": 0.454, "r²SCAN+rVV10": 0.464, "RPBE": 0.376}, {"member": "Au", "note": "Its own record lists a doubt.", "PBEsol": 0.31, "r²SCAN+rVV10": 0.31, "RPBE": 0.253}, {"member": "Pb", "note": "Its own record lists a doubt.", "PBEsol": 0.243, "r²SCAN+rVV10": 0.267, "RPBE": 0.202}, {"member": "Bi", "note": "Its own record lists a doubt.", "PBEsol": 0.331, "r²SCAN+rVV10": 0.355, "RPBE": 0.286}], "agreement": {"margin": 0.02, "all methods": {"on_each_member's_sign": {"agree": 44, "disagree": 0}, "on_each_pair's_order": {"agree": 806, "disagree": 52, "too_close_to_tell": 88}}, "r²SCAN+rVV10 against PBEsol": {"on_each_member's_sign": {"agree": 44, "disagree": 0}, "on_each_pair's_order": {"agree": 848, "disagree": 21, "too_close_to_tell": 77}, "mean_difference": 0.0103, "mean_absolute_difference_as_percent_of_the_mean_size": 6.2, "mean_absolute_difference_in_changes_between_members_as_percent_of_their_mean_size": 17.3}, "RPBE against PBEsol": {"on_each_member's_sign": {"agree": 44, "disagree": 0}, "on_each_pair's_order": {"agree": 833, "disagree": 32, "too_close_to_tell": 81}, "mean_difference": -0.0465, "mean_absolute_difference_as_percent_of_the_mean_size": 11.1, "mean_absolute_difference_in_changes_between_members_as_percent_of_their_mean_size": 22.5}}}, {"quantity": "barrier for hopping, in any other direction, in eV", "methods_and_checks": ["Plane-wave PAW in the DFT code. Sites and paths were searched on a learned potential that was corrected to each member's first method, and were converged in every semilocal one, while any hybrid's values are single points. A barrier for hopping is the highest saddle on the lowest route that was found from the adatom's lowest site to a copy of it, less that site's energy. On flat faces, mostly of metals, r²SCAN+rVV10's barriers have a median error of 26% against 87 measurements, which misses our mark of 20%."], "members": [{"member": "H", "note": "Its own record lists a doubt.", "PBEsol": 0.713, "r²SCAN+rVV10": 0.859, "RPBE": 0.802}, {"member": "B", "note": "Its own record lists a doubt.", "PBEsol": 1.563, "r²SCAN+rVV10": 1.66, "RPBE": 1.463}, {"member": "C", "note": "Its own record lists a doubt.", "PBEsol": 1.09, "r²SCAN+rVV10": 1.03, "RPBE": 0.93}, {"member": "N", "note": "Its own record lists a doubt.", "PBEsol": 1.163, "r²SCAN+rVV10": 1.204, "RPBE": 1.094}, {"member": "O", "note": "Its own record lists a doubt.", "PBEsol": 1.614, "r²SCAN+rVV10": 1.71, "RPBE": 1.732}, {"member": "F", "note": "Its own record lists a doubt.", "PBEsol": 1.457, "r²SCAN+rVV10": 1.576, "RPBE": 1.483}, {"member": "Na", "note": "Its own record lists a doubt.", "PBEsol": 0.501, "r²SCAN+rVV10": 0.494, "RPBE": 0.46}, {"member": "Mg", "note": "Its own record lists a doubt.", "PBEsol": 1.123, "r²SCAN+rVV10": 1.143, "RPBE": 0.994}, {"member": "Al", "note": "Its own record lists a doubt.", "PBEsol": 1.755, "r²SCAN+rVV10": 1.806, "RPBE": 1.574}, {"member": "Si", "note": "Its own record lists a doubt.", "PBEsol": 1.863, "r²SCAN+rVV10": 1.862, "RPBE": 1.629}, {"member": "P", "note": "Its own record lists a doubt.", "PBEsol": 1.237, "r²SCAN+rVV10": 1.153, "RPBE": 0.963}, {"member": "S", "note": "Its own record lists a doubt.", "PBEsol": 0.376, "r²SCAN+rVV10": 0.46, "RPBE": 0.519}, {"member": "Cl", "note": "Its own record lists a doubt.", "PBEsol": 0.925, "r²SCAN+rVV10": 1.059, "RPBE": 1.056}, {"member": "Ti", "note": "Its own record lists a doubt.", "PBEsol": 2.558, "r²SCAN+rVV10": 2.277, "RPBE": 2.281}, {"member": "V", "note": "Its own record lists a doubt.", "PBEsol": 2.398, "r²SCAN+rVV10": 1.951, "RPBE": 1.979}, {"member": "Cr", "note": "Its own record lists a doubt.", "PBEsol": 1.649, "r²SCAN+rVV10": 1.321, "RPBE": 1.273}, {"member": "Mn", "note": "Its own record lists a doubt.", "PBEsol": 1.576, "r²SCAN+rVV10": 1.362, "RPBE": 1.253}, {"member": "Fe", "note": "Its own record lists a doubt.", "PBEsol": 1.701, "r²SCAN+rVV10": 1.627, "RPBE": 1.415}, {"member": "Ni", "note": "Its own record lists a doubt.", "PBEsol": 1.287, "r²SCAN+rVV10": 1.256, "RPBE": 0.996}, {"member": "Cu", "note": "Its own record lists a doubt.", "PBEsol": 0.956, "r²SCAN+rVV10": 0.936, "RPBE": 0.675}, {"member": "Zn", "note": "Its own record lists a doubt.", "PBEsol": 0.981, "r²SCAN+rVV10": 1.0, "RPBE": 0.692}, {"member": "Ga", "note": "Its own record lists a doubt.", "PBEsol": 1.42, "r²SCAN+rVV10": 1.463, "RPBE": 1.148}, {"member": "Ge", "note": "Its own record lists a doubt.", "PBEsol": 1.594, "r²SCAN+rVV10": 1.603, "RPBE": 1.343}, {"member": "Y", "note": "Its own record lists a doubt.", "PBEsol": 2.157, "r²SCAN+rVV10": 2.121, "RPBE": 1.955}, {"member": "Zr", "note": "Its own record lists a doubt.", "PBEsol": 2.86, "r²SCAN+rVV10": 2.795, "RPBE": 2.621}, {"member": "Nb", "note": "Its own record lists a doubt.", "PBEsol": 3.055, "r²SCAN+rVV10": 2.964, "RPBE": 2.787}, {"member": "Mo", "note": "Its own record lists a doubt.", "PBEsol": 2.86, "r²SCAN+rVV10": 2.769, "RPBE": 2.555}, {"member": "Ru", "note": "Its own record lists a doubt.", "PBEsol": 2.028, "r²SCAN+rVV10": 1.811, "RPBE": 1.631}, {"member": "Rh", "note": "Its own record lists a doubt.", "PBEsol": 1.591, "r²SCAN+rVV10": 1.515, "RPBE": 1.249}, {"member": "Pd", "note": "Its own record lists a doubt.", "PBEsol": 1.135, "r²SCAN+rVV10": 1.053, "RPBE": 0.813}, {"member": "Ag", "note": "Its own record lists a doubt.", "PBEsol": 0.744, "r²SCAN+rVV10": 0.696, "RPBE": 0.455}, {"member": "In", "note": "Its own record lists a doubt.", "PBEsol": 1.237, "r²SCAN+rVV10": 1.26, "RPBE": 0.927}, {"member": "Sn", "note": "Its own record lists a doubt.", "PBEsol": 1.574, "r²SCAN+rVV10": 1.59, "RPBE": 1.308}, {"member": "Sb", "note": "Its own record lists a doubt.", "PBEsol": 1.443, "r²SCAN+rVV10": 1.416, "RPBE": 1.18}, {"member": "Hf", "note": "Its own record lists a doubt.", "PBEsol": 2.876, "r²SCAN+rVV10": 2.92, "RPBE": 2.628}, {"member": "Ta", "note": "Its own record lists a doubt.", "PBEsol": 3.274, "r²SCAN+rVV10": 3.241, "RPBE": 2.996}, {"member": "W", "note": "Its own record lists a doubt.", "PBEsol": 3.234, "r²SCAN+rVV10": 3.075, "RPBE": 2.86}, {"member": "Os", "note": "Its own record lists a doubt.", "PBEsol": 2.292, "r²SCAN+rVV10": 2.042, "RPBE": 1.843}, {"member": "Ir", "note": "Its own record lists a doubt.", "PBEsol": 1.621, "r²SCAN+rVV10": 1.525, "RPBE": 1.209}, {"member": "Au", "note": "Its own record lists a doubt.", "PBEsol": 0.557, "r²SCAN+rVV10": 0.46, "RPBE": 0.253}, {"member": "Pb", "note": "Its own record lists a doubt.", "PBEsol": 1.336, "r²SCAN+rVV10": 1.314, "RPBE": 1.08}, {"member": "Bi", "note": "Its own record lists a doubt.", "PBEsol": 1.362, "r²SCAN+rVV10": 1.326, "RPBE": 1.112}], "agreement": {"margin": 0.02, "all methods": {"on_each_member's_sign": {"agree": 42, "disagree": 0}, "on_each_pair's_order": {"agree": 776, "disagree": 57, "too_close_to_tell": 28}}, "r²SCAN+rVV10 against PBEsol": {"on_each_member's_sign": {"agree": 42, "disagree": 0}, "on_each_pair's_order": {"agree": 802, "disagree": 33, "too_close_to_tell": 26}, "mean_difference": -0.0484, "mean_absolute_difference_as_percent_of_the_mean_size": 5.7, "mean_absolute_difference_in_changes_between_members_as_percent_of_their_mean_size": 16.0}, "RPBE against PBEsol": {"on_each_member's_sign": {"agree": 42, "disagree": 0}, "on_each_pair's_order": {"agree": 790, "disagree": 45, "too_close_to_tell": 26}, "mean_difference": -0.227, "mean_absolute_difference_as_percent_of_the_mean_size": 15.3, "mean_absolute_difference_in_changes_between_members_as_percent_of_their_mean_size": 18.8}}}, {"quantity": "adsorption energy, in eV", "methods_and_checks": ["Plane-wave PAW in the DFT code. Sites and paths were searched on a learned potential that was corrected to each member's first method, and were converged in every semilocal one, while any hybrid's values are single points. An adsorption energy is from the clean slab and the free atom, and is negative where the atom binds. Against 26 measured adsorption energies of metal atoms, nearly all on metals, r²SCAN+rVV10's median error is 26% (0.53 eV; always guessing the measured median gives 15%), and it binds too strongly in 21. That misses our mark of 10%."], "members": [{"member": "H", "note": "Its own record lists a doubt.", "PBEsol": -3.429, "r²SCAN+rVV10": -3.497, "RPBE": -3.205}, {"member": "B", "note": "Its own record lists a doubt.", "PBEsol": -6.863, "r²SCAN+rVV10": -6.561, "RPBE": -6.007}, {"member": "C", "note": "Its own record lists a doubt.", "PBEsol": -8.156, "r²SCAN+rVV10": -7.576, "RPBE": -7.166}, {"member": "N", "note": "Its own record lists a doubt.", "PBEsol": -7.219, "r²SCAN+rVV10": -6.611, "RPBE": -6.365}, {"member": "O", "note": "Its own record lists a doubt.", "PBEsol": -8.018, "r²SCAN+rVV10": -7.631, "RPBE": -7.195}, {"member": "F", "note": "Its own record lists a doubt.", "PBEsol": -6.12, "r²SCAN+rVV10": -5.956, "RPBE": -5.465}, {"member": "Na", "note": "Its own record lists a doubt.", "PBEsol": -2.244, "r²SCAN+rVV10": -2.326, "RPBE": -1.92}, {"member": "Mg", "note": "Its own record lists a doubt.", "PBEsol": -2.72, "r²SCAN+rVV10": -2.863, "RPBE": -2.158}, {"member": "Al", "note": "Its own record lists a doubt.", "PBEsol": -5.006, "r²SCAN+rVV10": -5.044, "RPBE": -4.252}, {"member": "Si", "note": "Its own record lists a doubt.", "PBEsol": -6.61, "r²SCAN+rVV10": -6.511, "RPBE": -5.723}, {"member": "P", "note": "Its own record lists a doubt.", "PBEsol": -6.488, "r²SCAN+rVV10": -6.231, "RPBE": -5.54}, {"member": "S", "note": "Its own record lists a doubt.", "PBEsol": -6.432, "r²SCAN+rVV10": -6.251, "RPBE": -5.616}, {"member": "Cl", "note": "Its own record lists a doubt.", "PBEsol": -4.97, "r²SCAN+rVV10": -4.992, "RPBE": -4.333}, {"member": "Ti", "note": "Its own record lists a doubt.", "PBEsol": -6.495, "r²SCAN+rVV10": -5.598, "RPBE": -5.432}, {"member": "V", "note": "Its own record lists a doubt.", "PBEsol": -5.847, "r²SCAN+rVV10": -4.992, "RPBE": -4.779}, {"member": "Cr", "note": "Its own record lists a doubt.", "PBEsol": -4.126, "r²SCAN+rVV10": -3.66, "RPBE": -3.258}, {"member": "Mn", "note": "Its own record lists a doubt.", "PBEsol": -4.421, "r²SCAN+rVV10": -3.976, "RPBE": -3.438}, {"member": "Fe", "note": "Its own record lists a doubt.", "PBEsol": -5.516, "r²SCAN+rVV10": -4.909, "RPBE": -4.318}, {"member": "Ni", "note": "Its own record lists a doubt.", "PBEsol": -5.786, "r²SCAN+rVV10": -5.062, "RPBE": -4.558}, {"member": "Cu", "note": "Its own record lists a doubt.", "PBEsol": -4.288, "r²SCAN+rVV10": -4.311, "RPBE": -3.361}, {"member": "Zn", "note": "Its own record lists a doubt.", "PBEsol": -2.334, "r²SCAN+rVV10": -2.454, "RPBE": -1.512}, {"member": "Ga", "note": "Its own record lists a doubt.", "PBEsol": -4.454, "r²SCAN+rVV10": -4.477, "RPBE": -3.542}, {"member": "Ge", "note": "Its own record lists a doubt.", "PBEsol": -5.96, "r²SCAN+rVV10": -5.899, "RPBE": -4.986}, {"member": "Y", "note": "Its own record lists a doubt.", "PBEsol": -6.18, "r²SCAN+rVV10": -5.992, "RPBE": -5.183}, {"member": "Zr", "note": "Its own record lists a doubt.", "PBEsol": -7.711, "r²SCAN+rVV10": -6.96, "RPBE": -6.515}, {"member": "Nb", "note": "Its own record lists a doubt.", "PBEsol": -7.772, "r²SCAN+rVV10": -6.913, "RPBE": -6.518}, {"member": "Mo", "note": "Its own record lists a doubt.", "PBEsol": -6.675, "r²SCAN+rVV10": -5.563, "RPBE": -5.333}, {"member": "Ru", "note": "Its own record lists a doubt.", "PBEsol": -7.72, "r²SCAN+rVV10": -6.674, "RPBE": -6.146}, {"member": "Rh", "note": "Its own record lists a doubt.", "PBEsol": -7.305, "r²SCAN+rVV10": -6.454, "RPBE": -5.818}, {"member": "Pd", "note": "Its own record lists a doubt.", "PBEsol": -5.338, "r²SCAN+rVV10": -5.284, "RPBE": -4.136}, {"member": "Ag", "note": "Its own record lists a doubt.", "PBEsol": -3.465, "r²SCAN+rVV10": -3.473, "RPBE": -2.518}, {"member": "In", "note": "Its own record lists a doubt.", "PBEsol": -4.019, "r²SCAN+rVV10": -4.062, "RPBE": -3.099}, {"member": "Sn", "note": "Its own record lists a doubt.", "PBEsol": -5.45, "r²SCAN+rVV10": -5.425, "RPBE": -4.476}, {"member": "Sb", "note": "Its own record lists a doubt.", "PBEsol": -5.518, "r²SCAN+rVV10": -5.368, "RPBE": -4.506}, {"member": "Hf", "note": "Its own record lists a doubt.", "PBEsol": -7.719, "r²SCAN+rVV10": -7.359, "RPBE": -6.482}, {"member": "Ta", "note": "Its own record lists a doubt.", "PBEsol": -8.689, "r²SCAN+rVV10": -8.058, "RPBE": -7.275}, {"member": "W", "note": "Its own record lists a doubt.", "PBEsol": -8.157, "r²SCAN+rVV10": -7.295, "RPBE": -6.77}, {"member": "Re", "note": "Its own record lists a doubt.", "PBEsol": -7.963, "r²SCAN+rVV10": -7.142, "RPBE": -6.386}, {"member": "Os", "note": "Its own record lists a doubt.", "PBEsol": -8.829, "r²SCAN+rVV10": -7.939, "RPBE": -7.182}, {"member": "Ir", "note": "Its own record lists a doubt.", "PBEsol": -8.662, "r²SCAN+rVV10": -7.896, "RPBE": -7.041}, {"member": "Pt", "note": "Its own record lists a doubt.", "PBEsol": -7.411, "r²SCAN+rVV10": -7.125, "RPBE": -6.021}, {"member": "Au", "note": "Its own record lists a doubt.", "PBEsol": -4.517, "r²SCAN+rVV10": -4.538, "RPBE": -3.395}, {"member": "Pb", "note": "Its own record lists a doubt.", "PBEsol": -4.946, "r²SCAN+rVV10": -4.846, "RPBE": -3.999}, {"member": "Bi", "note": "Its own record lists a doubt.", "PBEsol": -5.095, "r²SCAN+rVV10": -4.854, "RPBE": -4.101}], "agreement": {"margin": 0.02, "all methods": {"on_each_member's_sign": {"agree": 44, "disagree": 0}, "on_each_pair's_order": {"agree": 875, "disagree": 59, "too_close_to_tell": 12}}, "r²SCAN+rVV10 against PBEsol": {"on_each_member's_sign": {"agree": 44, "disagree": 0}, "on_each_pair's_order": {"agree": 892, "disagree": 43, "too_close_to_tell": 11}, "mean_difference": 0.364, "mean_absolute_difference_as_percent_of_the_mean_size": 6.6, "mean_absolute_difference_in_changes_between_members_as_percent_of_their_mean_size": 21.2}, "RPBE against PBEsol": {"on_each_member's_sign": {"agree": 44, "disagree": 0}, "on_each_pair's_order": {"agree": 903, "disagree": 32, "too_close_to_tell": 11}, "mean_difference": 1.04, "mean_absolute_difference_as_percent_of_the_mean_size": 17.4, "mean_absolute_difference_in_changes_between_members_as_percent_of_their_mean_size": 17.4}}}, {"quantity": "barrier for exchange with a surface atom, in eV", "methods_and_checks": ["Plane-wave PAW in the DFT code. Sites and paths were searched on a learned potential that was corrected to each member's first method, and were converged in every semilocal one, while any hybrid's values are single points. In an exchange the adatom takes a surface atom's place, and that atom becomes the adatom. On flat faces, mostly of metals, r²SCAN+rVV10's barriers have a median error of 26% against 87 measurements, which misses our mark of 20%."], "members": [{"member": "Al", "note": "Its own record lists a doubt.", "PBEsol": 2.263, "r²SCAN+rVV10": 2.408, "RPBE": 2.147}, {"member": "Si", "note": "Its own record lists a doubt.", "PBEsol": 2.303, "r²SCAN+rVV10": 2.464, "RPBE": 2.205}, {"member": "Ti", "note": "Its own record lists a doubt.", "PBEsol": 2.108, "r²SCAN+rVV10": 2.251, "RPBE": 2.048}, {"member": "V", "note": "Its own record lists a doubt.", "PBEsol": 1.846, "r²SCAN+rVV10": 2.115, "RPBE": 1.797}, {"member": "Cr", "note": "Its own record lists a doubt.", "PBEsol": 1.806, "r²SCAN+rVV10": 2.344, "RPBE": 1.961}, {"member": "Mn", "note": "Its own record lists a doubt.", "PBEsol": 1.915, "r²SCAN+rVV10": 2.353, "RPBE": 1.981}, {"member": "Fe", "note": "Its own record lists a doubt.", "PBEsol": 1.877, "r²SCAN+rVV10": 2.173, "RPBE": 1.856}, {"member": "Y", "note": "Its own record lists a doubt.", "PBEsol": 2.369, "r²SCAN+rVV10": 2.495, "RPBE": 2.232}, {"member": "Zr", "note": "Its own record lists a doubt.", "PBEsol": 2.212, "r²SCAN+rVV10": 2.361, "RPBE": 2.137}, {"member": "Nb", "note": "Its own record lists a doubt.", "PBEsol": 1.983, "r²SCAN+rVV10": 2.102, "RPBE": 1.926}, {"member": "Mo", "note": "Its own record lists a doubt.", "PBEsol": 1.869, "r²SCAN+rVV10": 1.973, "RPBE": 1.813}, {"member": "Ru", "note": "Its own record lists a doubt.", "PBEsol": 1.872, "r²SCAN+rVV10": 1.984, "RPBE": 1.818}, {"member": "Rh", "note": "Its own record lists a doubt.", "PBEsol": 1.937, "r²SCAN+rVV10": 2.036, "RPBE": 1.861}, {"member": "Hf", "note": "Its own record lists a doubt.", "PBEsol": 2.204, "r²SCAN+rVV10": 2.342, "RPBE": 2.119}, {"member": "Ta", "note": "Its own record lists a doubt.", "PBEsol": 1.981, "r²SCAN+rVV10": 2.08, "RPBE": 1.911}, {"member": "W", "note": "Its own record lists a doubt.", "PBEsol": 1.838, "r²SCAN+rVV10": 1.927, "RPBE": 1.772}, {"member": "Os", "note": "Its own record lists a doubt.", "PBEsol": 1.747, "r²SCAN+rVV10": 1.809, "RPBE": 1.666}, {"member": "Ir", "note": "Its own record lists a doubt.", "PBEsol": 1.785, "r²SCAN+rVV10": 1.855, "RPBE": 1.702}], "agreement": {"margin": 0.02, "all methods": {"on_each_member's_sign": {"agree": 18, "disagree": 0}, "on_each_pair's_order": {"agree": 120, "disagree": 20, "too_close_to_tell": 13}}, "r²SCAN+rVV10 against PBEsol": {"on_each_member's_sign": {"agree": 18, "disagree": 0}, "on_each_pair's_order": {"agree": 121, "disagree": 20, "too_close_to_tell": 12}, "mean_difference": 0.175, "mean_absolute_difference_as_percent_of_the_mean_size": 8.8, "mean_absolute_difference_in_changes_between_members_as_percent_of_their_mean_size": 56.4}, "RPBE against PBEsol": {"on_each_member's_sign": {"agree": 18, "disagree": 0}, "on_each_pair's_order": {"agree": 132, "disagree": 11, "too_close_to_tell": 10}, "mean_difference": -0.0535, "mean_absolute_difference_as_percent_of_the_mean_size": 3.9, "mean_absolute_difference_in_changes_between_members_as_percent_of_their_mean_size": 28.3}}}]}